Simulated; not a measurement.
{"formula": "Ba2V4Te3O18", "space_group": "C2/c", "property": "relaxed structure and ground state", "method": {"name": "optB88-vdW", "program": "VASP 6.6.1", "in_general": "The crystal is relaxed with density functional theory in VASP, a plane-wave PAW code, using optB88-vdW, a nonlocal van der Waals functional, with spin. DFT starts from a learned potential's guess (PET-MAD or PET-OMat) where that lies near the starting structure, and from the starting structure too where the guess goes far. A few collinear magnetic orders are tried wherever a moment survives, and the relaxation keeps the starting symmetry unless such an order lowers it. All this is at 0 K, for perfectly ordered crystals, without zero-point energy, spin–orbit coupling or a Hubbard U. VASP gives the energies, forces and stresses, and our own optimiser moves the atoms and the cell, with the stress corrected for the finite cutoff."}, "structure": {"cell": {"a": 20.003, "b": 5.581, "c": 14.793, "beta": 98.93}, "sites": [["Ba", "8f", 0.1641, 0.0649, 0.2925], ["V", "8f", 0.0169, 0.1017, 0.1012], ["V", "8f", 0.2251, 0.0142, 0.086], ["Te", "4e", 0, 0.6194, 0.25], ["Te", "8f", 0.111, 0.4133, 0.969], ["O", "8f", 0.0255, 0.1888, 0.9828], ["O", "8f", 0.0445, 0.1489, 0.6841], ["O", "8f", 0.0556, 0.2172, 0.3765], ["O", "8f", 0.0778, 0.2886, 0.151], ["O", "8f", 0.0926, 0.3261, 0.8422], ["O", "8f", 0.1676, 0.1258, 0.9861], ["O", "8f", 0.1913, 0.2036, 0.6395], ["O", "8f", 0.1956, 0.4041, 0.4377], ["O", "8f", 0.2377, 0.2375, 0.1614]], "relaxed_in": "optB88-vdW", "starting_structure": "a measured one from the Crystallography Open Database", "before_relaxation": {"space_group": "C2/c", "cell": {"a": 19.81, "b": 5.619, "c": 14.817, "beta": 98.87}, "sites": [["Ba", "8f", 0.164, 0.0646, 0.2953], ["V", "8f", 0.0176, 0.0934, 0.1012], ["V", "8f", 0.2258, 0.0166, 0.0868], ["Te", "4e", 0, 0.6253, 0.25], ["Te", "8f", 0.1101, 0.3997, 0.9691], ["O", "8f", 0.0253, 0.1855, 0.9816], ["O", "8f", 0.0456, 0.155, 0.6861], ["O", "8f", 0.0528, 0.2106, 0.3734], ["O", "8f", 0.0802, 0.2718, 0.1486], ["O", "8f", 0.0906, 0.3262, 0.8438], ["O", "8f", 0.1667, 0.1241, 0.9864], ["O", "8f", 0.1944, 0.2002, 0.6409], ["O", "8f", 0.1944, 0.4144, 0.4371], ["O", "8f", 0.237, 0.2387, 0.1606]]}}, "values": {"volume_Å3_per_atom": 15.11, "density_g_per_cm3": 4.68, "formation_energy_eV_per_atom": -2.305, "band_gap_eV": 2.79, "least_direct_gap_eV": 2.85, "magnetic_order": "none"}, "measured": ["Measured at an unlisted temperature: a = 19.810 Å, b = 5.619 Å, c = 14.817 Å and β = 98.87° (Liang et al., Journal of Solid State Chemistry, 2017; COD 1560485). The relaxed volume is 0.1% larger. In the measured cell, the relaxed fractional coordinates put every atom within 0.12 Å of its measured place."], "notes_on_the_results": {"notes": ["Relaxed Ba₂V₄Te₃O₁₈: space group C2/c, 54 atoms in the primitive cell, 15.11 Å³ per atom, 4.68 g/cm³", "Neighbours: Ba has 10 O at 2.69 to 3.18 Å [1 more O at 3.80 Å]. V1 has 5 O (4 at 1.67 to 1.89 and 1 at 2.14 Å) [VO₅ square pyramid]. V2 has 4 O at 1.65 to 1.84 Å [VO₄ tetrahedron, uneven bonds, angles 105 to 115°]. Te1 and Te2 have 4 O at 1.92 to 2.16 Å. O1 has 2 V at 1.85 and 2.14 Å and 1 Te at 2.16 Å. O2, O6 and O8 have 1 V at 1.79 to 1.89 Å, 1 Te at 1.92 to 2.09 Å (V–O–Te 131 to 136°) and 1 Ba at 2.86 to 3.05 Å. O3 and O4 have 1 V at 1.67 to 1.68 Å and 1 Ba at 2.79 Å. O5 has 2 Te at 1.92 and 2.14 Å (127° apart) and 1 Ba at 2.77 Å. O7 has 1 V at 1.65 Å and 2 Ba at 2.84 and 3.18 Å. O9 has 1 V at 1.67 Å and 2 Ba at 2.69 and 2.78 Å. The shortest V–V distance is 3.18 Å and Ba–V 3.47 Å.", "DFT ends in this structure both from the starting structure and from a learned potential's guess.", "Formation energy: −2.305 eV per atom, from bcc Ba (space group Im-3m), bcc V (space group Im-3m), trigonal Te (space group P3_121) and O₂ molecules.", "Magnetism: no moments survive from a start with parallel spins.", "Band gap (optB88-vdW): 2.79 eV, indirect, from the zone-boundary point k = (1, 0, 0) to a point near k = (0, 0.13, 0). The least direct gap is 2.85 eV, at a point near k = (0.3, 0.24, 0.07). Here k is in the reciprocal axes of the conventional cell."]}, "run_times": {"this_calculation": ["The learned potential PET-OMat, first guess at the structure, which DFT may not use (54 atoms): 11 s on 4 vCPUs (Intel Xeon).", "VASP, optB88-vdW single point, 3 runs (54 atoms): from 11 min (10 k-points, spin-polarised, light settings) to 24 min (36 k-points) on 32 vCPUs (Intel Xeon), summing to 50 min.", "The learned potential PET-OMat, finite-difference Hessian to precondition DFT's relaxation, 2 runs (54 atoms): 15 to 17 s each on 4 vCPUs.", "VASP, optB88-vdW relaxation, 2 runs (54 atoms): 31 min (9 k-points, 6 steps) and 43 min (10 k-points, 8 steps) on 32 vCPUs.", "VASP, optB88-vdW single point with band energies (54 atoms, 15 k-points, bands at 148 k-points): 1.8 h on 32 vCPUs (Intel Xeon).", "Together these used 124 vCPU-hours."]}}